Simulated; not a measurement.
{"what": "The least recoil energy that knocks O off a surface, as in sputtering and in the ion step of plasma atomic layer etching", "surface": "bare TiN(100), then modified (N replaced by 2 O: 1 in the cell, or 1.4 per nm²)", "kick": "It's given to the O atom, along the outward normal.", "series": "Other records change the material, its ending, the modifier, its coverage, the kicked atoms or the angle.", "method": "Born–Oppenheimer molecular dynamics in plane-wave PAW DFT, with r²SCAN in VASP, a cutoff of 400 eV and no dipole correction. It has a shifted 2×2 mesh, Gaussian smearing of 0.2 eV, whose free energy it follows, and the PAW files N, O and Ti_pv.", "search": "The kicked atoms are given one common velocity, and the rest start still, at 0 K. Velocity Verlet moves them on VASP's forces, with no thermostat and a time step that keeps each move under about 0.1 Å. As bonds stretch, the electrons are solved again from spin-polarised starts, and a lower state is taken. A trial near the threshold then goes back to about where that state became the lower. The energy that it still gains is added to the outward motion of the kicked atoms and their ligands. A trial ends once the leading atom has turned back, or has come clear, with whatever it carries, by 2.5 Å more than the covalent radii's sum and at least 4 Å, or by 0.8 Å less once it's over the whole slab and pulled by under 0.2 eV/Å. One that does neither in 1.6 ps or 700 steps, or that nears the slab's next image, counts as not leaving. One that is clear counts as leaving if it has energy to spare. That is its kinetic energy along the normal, less the binding that remains and the numerical drift of the total energy, of which a hot molecule, or one with atoms that weren't kicked, is charged only its rise's share. The binding comes from the slab and the fragment calculated apart, each neutral and as it stands. Kicks are tried until one that takes it off and one that doesn't lie within 6%. That assumes that a stronger kick never does less, which can fail where the atom runs into others or can take them with it. Where that seemed likely, a weaker kick was tried too.", "limits": "This is one site and one direction, and counts only the first flight. What leaves is taken to be neutral, and the electrons stay in their lowest state that was found. Their total spin is free to change, which a real flight may be too quick for, and would then cost more. There are no vibrations, which would spread the threshold, and no spin–orbit coupling, which would lower it for a heavy open-shell atom. It isn't the ion energy at which sputtering begins, since an ion passes on only part of its energy, and that has to be turned outwards.", "check_against_measurements": "Three thresholds in r²SCAN were checked against electron-beam damage. A threshold's largest part is the energy to free an atom, which was checked by 24 elements' cohesive energies, without zero-point or spin–orbit terms. In r²SCAN those are a mean of 0.36 eV (6%) off, and the differences between elements 0.51 eV (25%), of which 94% have the right sign. The three thresholds meet the marks that were set beforehand, and those differences miss theirs, of 20%. Neither check has a surface of this sort, so it's unchecked.", "slab": "Ti₃₂N₃₁O₂, over 71 Å². The slab was cut from the bulk crystal, with 4 atomic layers. The lowest 2 are held at the bulk's places. The modified layer is the lowest, in r²SCAN+rVV10 in our DFT code, of those that learned potentials proposed after 5,411 trial structures. A plasma leaves a layer that is less ordered, and often thicker. Its lattice is r²SCAN+rVV10's, from our DFT code. Its free atoms were relaxed in r²SCAN in VASP, to a largest force of 0.03 eV/Å.", "threshold_in_r²SCAN": {"eV": 8.18, "between_eV": [7.926, 8.362], "found": "where the spare energy vanishes, by interpolation", "the_O_leaves_just_above_it_as": "O", "ratio_to_the_frozen_removal_energy": 1.09}, "the_kicked_atoms": {"about": "In r²SCAN, before the kick. Bonds are judged by distance, up to 1.25 times the covalent radii's sum, but none is counted between a compound's cations, and only one for an H on a non-metal. Bader's charges scatter by about 0.1 e between like atoms.", "kicked_mass_Da": 16.0, "depth_of_the_O_under_the_highest_atom_Å": 0.0, "bonds_to_the_rest_Å": {"O–Ti": [1.66]}, "Bader_charges_e": {"the_kicked_O": -0.95, "mean_of_the_atoms_that_hold_it": {"Ti": 1.96}}}, "frozen_removal_energy": {"about": "The energy to take the kicked atoms far away with every atom frozen, theirs and the slab's, as single points on the r²SCAN structure. The slab and the free atoms are each neutral, and each the lowest that a few starting spins led to. The other methods start from r²SCAN's electronic states, and only rVV10 has long-range dispersion. Nothing relaxes, so it's more than a desorption energy.", "eV": {"r²SCAN": 7.5, "r²SCAN+rVV10": 7.53, "PBEsol": 8.03, "RPBE": 7.36}, "the_methods": "agree that it costs energy", "spread_eV": 0.68, "spread_%_of_r²SCAN's": 9.1, "moments_in_r²SCAN_μB": {"free O": 2, "the slab that is left": 1.78}, "note": "The slab that is left has 1.7 μB in PBEsol and 1.6 μB in RPBE."}, "trials_in_r²SCAN": [{"kick_eV": 7.926, "outcome": "O comes clear, but would fall back", "after_fs": 74, "steps_calculated": 43, "highest_rise_Å": 3.02, "kinetic_energy_along_the_normal_eV": 0.36, "binding_that_remains_eV": 0.66, "spare_eV": -0.31, "gained_by_changes_of_spin_state_eV": 0.01, "drift_of_the_total_energy_%_of_the_kick": 0.2}, {"kick_eV": 8.362, "outcome": "O leaves", "after_fs": 70, "steps_calculated": 38, "highest_rise_Å": 3.36, "kinetic_energy_along_the_normal_eV": 0.79, "binding_that_remains_eV": 0.6, "spare_eV": 0.22, "gained_by_changes_of_spin_state_eV": 0.01, "drift_of_the_total_energy_%_of_the_kick": -0.3}, {"kick_eV": 10.8, "outcome": "O leaves", "after_fs": 37, "steps_calculated": 33, "highest_rise_Å": 2.94, "kinetic_energy_along_the_normal_eV": 3.58, "binding_that_remains_eV": 0.66, "spare_eV": 2.9, "gained_by_changes_of_spin_state_eV": 0.01, "drift_of_the_total_energy_%_of_the_kick": 0.2}], "the_slowest_flight_that_left": {"about": "In r²SCAN, after the kick of 8.362 eV. The rise, the kinetic energy and the pull are along the normal, for the centre of mass of the kicked atoms with any ligands that hung on them, less any that have broken away. Their moment is that within the PAW spheres, which hold only part of it.", "columns": ["fs", "rise_Å", "kinetic_energy_eV", "the_cell's_potential_energy_eV", "pull_back_eV_per_Å", "moment_μB"], "rows": [[5.7, 0.53, 5.74, 2.59, 6.31, 0.0], [13.02, 1.06, 3.35, 4.81, 2.97, 0.88], [20.68, 1.5, 2.27, 5.84, 2.0, 1.0], [32.07, 2.03, 1.44, 6.7, 1.16, 1.13], [46.01, 2.56, 1.05, 7.16, 0.55, 1.21], [59.14, 3.01, 0.87, 7.29, 0.42, 1.24]], "hardest_pull_eV_per_Å": 6.39, "at_a_rise_of_Å": 0.44, "as_O_comes_clear": {"angle_from_the_normal_deg": 4, "kinetic_energy_of_its_sideways_motion_eV": 0.0, "kinetic_energy_of_the_slab_eV": 0.29, "largest_move_of_an_atom_of_the_slab_Å": 0.3}}, "least_energy_of_a_particle_that_could_give_the_kick": {"about": "By the kinematics of one elastic head-on collision, from the r²SCAN threshold. They hold only for one direct hit from behind the atom, as by an electron that has crossed a thin foil, and aren't thresholds for a plasma's ions.", "an_ion_eV": {"He": 12.8, "Ne": 8.29, "Ar": 10.0, "Kr": 15.2, "Xe": 21.1}, "an_electron_keV": 56.5}, "tests_of_the_method": {"The frozen removal energy in r²SCAN on a shifted 4×4 mesh": {"eV": 7.48, "difference_eV": -0.02, "difference_%": -0.2}, "The frozen removal energy in r²SCAN with harder or semicore PAW files at 600 eV": {"eV": 7.62, "difference_eV": 0.12, "difference_%": 1.6}}, "structure": {"about": "In Å, with atoms counted from 0.", "cell": [[8.449, 0.0, 0.0], [0.0, 8.449, 0.0], [0.0, 0.0, 22.5]], "symbols": ["Ti", "Ti", "Ti", "Ti", "Ti", "Ti", "Ti", "Ti", "N", "N", "N", "N", "N", "N", "N", "N", "Ti", "Ti", "Ti", "Ti", "Ti", "Ti", "Ti", "Ti", "N", "N", "N", "N", "N", "N", "N", "N", "Ti", "Ti", "Ti", "Ti", "Ti", "Ti", "Ti", "Ti", "N", "N", "N", "N", "N", "N", "N", "N", "Ti", "Ti", "Ti", "Ti", "Ti", "Ti", "Ti", "Ti", "N", "N", "N", "N", "N", "N", "N", "O", "O"], "positions": [[2.112, 4.224, 2.0], [4.224, 6.336, 2.0], [2.112, 0.0, 2.0], [4.224, 2.112, 2.0], [6.336, 4.224, 2.0], [0.0, 6.336, 2.0], [6.336, 0.0, 2.0], [0.0, 2.112, 2.0], [4.224, 4.224, 2.0], [6.336, 6.336, 2.0], [4.224, 0.0, 2.0], [6.336, 2.112, 2.0], [0.0, 4.224, 2.0], [2.112, 6.336, 2.0], [0.0, 0.0, 2.0], [2.112, 2.112, 2.0], [4.224, 4.224, 4.112], [6.336, 6.336, 4.112], [4.224, 0.0, 4.112], [6.336, 2.112, 4.112], [0.0, 4.224, 4.112], [2.112, 6.336, 4.112], [0.0, 0.0, 4.112], [2.112, 2.112, 4.112], [6.336, 4.224, 4.112], [0.0, 6.336, 4.112], [6.336, 0.0, 4.112], [0.0, 2.112, 4.112], [2.112, 4.224, 4.112], [4.224, 6.336, 4.112], [2.112, 0.0, 4.112], [4.224, 2.112, 4.112], [6.379, 4.224, 6.209], [-0.01, 6.269, 6.26], [6.335, 0.0, 6.317], [-0.01, 2.18, 6.26], [2.067, 4.224, 6.257], [4.236, 6.326, 6.297], [2.114, 0.0, 6.284], [4.236, 2.123, 6.297], [-0.006, 4.224, 6.247], [2.111, 6.339, 6.261], [0.004, 0.0, 6.279], [2.111, 2.109, 6.261], [4.22, 4.224, 6.284], [6.335, 6.332, 6.265], [4.222, 0.0, 6.268], [6.335, 2.116, 6.265], [0.04, 4.224, 8.885], [2.11, 6.361, 8.293], [0.037, 0.0, 8.294], [2.11, 2.087, 8.293], [4.145, 4.224, 8.298], [6.347, 6.442, 8.3], [4.197, 0.0, 8.311], [6.347, 2.007, 8.3], [4.241, 6.309, 8.465], [2.107, 0.0, 8.463], [4.241, 2.139, 8.465], [-0.008, 2.107, 8.392], [6.345, 0.0, 8.49], [-0.008, 6.341, 8.392], [2.131, 4.224, 8.414], [6.349, 4.224, 8.341], [-0.069, 4.222, 10.537]], "held_atoms": [0, 1, 2, 3, 4, 5, 6, 7, 8, 9, 10, 11, 12, 13, 14, 15, 16, 17, 18, 19, 20, 21, 22, 23, 24, 25, 26, 27, 28, 29, 30, 31], "kicked_atoms": [64], "direction_of_the_kick": [0, 0, 1], "moves_of_over_0.2_Å_by_the_end_of_the_trial_at_8.362_eV": {"Ti 48": [0.14, 0.0, 0.23], "N 59": [-0.02, 0.02, 0.22], "N 61": [-0.02, -0.02, 0.22], "N 62": [-0.05, 0.0, 0.3], "O 64": [0.12, 0.0, 3.36]}}, "run_times": ["r²SCAN relaxation in VASP (65 atoms): 1,278 s on 32 vCPUs (AMD EPYC).", "single point in VASP (r²SCAN), 9 runs (64 to 65 atoms): 172 to 3,084 s each on 32 vCPUs (AMD EPYC, Intel Xeon).", "single points of a free atom or molecule in VASP, in several spin states (r²SCAN), 2 runs (1 atoms): 37 to 46 s each on 16 vCPUs (AMD EPYC).", "a leg of a r²SCAN trajectory in VASP, 7 runs (65 atoms): 3,611 to 6,074 s each on 32 vCPUs (AMD EPYC, Intel Xeon).", "single points in VASP (r²SCAN, r²SCAN+rVV10, PBEsol, RPBE), 2 runs (64 to 65 atoms): 255 to 985 s each on 32 vCPUs (AMD EPYC, Intel Xeon).", "single points of a free atom or molecule in VASP, in several spin states (r²SCAN, r²SCAN+rVV10, PBEsol, RPBE) (1 atoms): 45 s on 16 vCPUs (AMD EPYC).", "r²SCAN single point in VASP, with Bader's charges by critic2 (65 atoms): 216 s on 32 vCPUs (AMD EPYC)."]}